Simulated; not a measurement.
{"formula": "K3Se2S", "space_group": "P-62m", "property": "orbital make-up of the electronic states", "method": {"name": "r²SCAN+rVV10, with Löwdin's projections of the states", "program": "our DFT code", "known_error": "In our tests on 61 crystals, our DFT code and VASP agreed within 0.05 eV on a centre and 1 point on a share nine times in ten, but another choice of orbitals often changes a share by 10 to 60% of itself, and typically moves a centre by 0.1 eV, or by 0.3 for an early metal's d and 0.7 for a metal's p."}, "notes": ["Our DFT code projects the states on free atoms' orbitals, made orthogonal by Löwdin's method, and our own script averages over energy, so counts and shares are approximate.", "A shell's centre is the mean energy of the middle 80% of its filled states, over all its element's atoms, and its marks are the means around their 10% and 90% points. Its count includes its share of the bonds, so a formally empty shell has one too.", "Energies are from the valence-band top, and states are counted down to −17 eV. A shell may have gaps between its marks, so its centre is a mean and needn't be a level. Weight in a distant band can pull a mark far out, and the centre too.", "The shares of the highest filled and the lowest empty state are means over any states that are degenerate with them. Those within 0.3 eV can differ, since a flatter band nearby can outweigh that state.", "The rest of the states lies in shells that aren't named, such as most elements' outer s, or in no orbital, as between the atoms. Most metals' empty p shells aren't projected on, so their neighbours' counts and shares take in part of that weight.", "These states are calculated without spin–orbit coupling, which would split Se 4p."], "caution": "The crystal's structure or ground state is in some doubt; see the notes after the results.", "values": {"filled_shells": {"K 3p": {"electrons_per_atom": 6.0, "centre_eV": -13.57, "lower_mark_eV": -13.8, "upper_mark_eV": -13.3}, "Se 4p": {"electrons_per_atom": 4.8, "centre_eV": -1.8, "lower_mark_eV": -4.1, "upper_mark_eV": -0.3}, "S 3p": {"electrons_per_atom": 4.8, "centre_eV": -2.19, "lower_mark_eV": -5.1, "upper_mark_eV": -0.4}}, "shares_within_0.3_eV_of_the_valence_band_top_percent": {"Se 4p": 86, "S 3p": 11, "the rest": 3}, "shares_within_0.3_eV_of_the_conduction_band_bottom_percent": {"Se 4p": 77, "the rest": 23}, "shares_of_the_highest_filled_state_percent": {"Se 4p": 82, "S 3p": 16, "the rest": 2}, "shares_of_the_lowest_empty_state_percent": {"Se 4p": 70, "the rest": 30}}, "structure": {"cell": {"a": 8.679, "c": 5.96}, "sites": [["K", "3f", 0.3006, 0, 0], ["K", "3g", 0.654, 0, 0.5], ["Se", "4h", "1/3", "2/3", 0.2026], ["S", "2e", 0, 0, 0.3213]], "relaxed_in": "r²SCAN+rVV10", "starting_structure": "a calculated one from the Open Quantum Materials Database"}, "ground_state": {"method": "r²SCAN+rVV10", "program": "our DFT code", "energy_above_hull_meV_per_atom": 0, "magnetic_order": "none"}, "notes_on_the_results": {"notes": ["The highest energy at which K 3p holds most of the states is −13.01 eV, with no empty range between that and the next filled states.", "The remaining notes are on the crystal's structure and ground state.", "At its size, the gap in r²SCAN+rVV10 is typically 20 to 40% too narrow, by our tests, and can be under half the real one."]}, "run_times": {"this_property": ["Our DFT code, r²SCAN+rVV10 single point with density of states (12 atoms, 80 k-points, 640-point k-mesh for the density of states): 50 s on 16 vCPUs (Intel Xeon)."]}}